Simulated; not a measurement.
{"formula": "CaZrTi2O7", "space_group": "C2/c", "property": "electric field gradients and quadrupole couplings", "method": {"name": "r²SCAN", "program": "dft", "known_error": "In our tests on 74 crystals, 83 quadrupole couplings of various elements lay typically 10% from the measured ones, and within 25% four times in five, though small ones can be far off."}, "notes": ["The gradients are for atoms at rest. Vzz is the tensor's principal value of largest size. A coupling is the size of eQVzz/h, for the isotope's tabulated quadrupole moment Q (Stone, IAEA, INDC(NDS)-0833, 2021). A site's number counts its element's sites in the structure's order.", "The remaining notes are on the crystal's structure and ground state.", "In a wide-gap oxide of Ti, V, Nb, Ta, Mo or W, the gap in r²SCAN is typically 0 to 15% below the measured edge of absorption, by our tests."], "caution": "Some of these results are doubtful; see the notes after them.", "values": {"sites": {"Ca": {"Vzz_1e21_V_per_m2": -1.12, "asymmetry": 0.6, "isotope": "43Ca", "quadrupole_coupling_size_MHz": 1.11, "highest_NQR_line_MHz": 0.228}, "Zr": {"Vzz_1e21_V_per_m2": 4.56, "asymmetry": 0.45, "isotope": "91Zr", "quadrupole_coupling_size_MHz": 19.4, "highest_NQR_line_MHz": 5.61}, "Ti1": {"Vzz_1e21_V_per_m2": -11.3, "asymmetry": 0.74, "Vzz_axis": "at 25° to its shortest bond (to O)", "isotope": "49Ti", "quadrupole_coupling_size_MHz": 67.2, "highest_NQR_line_MHz": 13.6}, "Ti2": {"Vzz_1e21_V_per_m2": -3.26, "asymmetry": 0.29, "Vzz_axis": "at 69° to its shortest bond (to O)", "isotope": "49Ti", "quadrupole_coupling_size_MHz": 19.4, "highest_NQR_line_MHz": 4.13}, "Ti3": {"Vzz_1e21_V_per_m2": 3.2, "asymmetry": 0.43, "Vzz_axis": "at 73° to its shortest bond (to O)", "isotope": "49Ti", "quadrupole_coupling_size_MHz": 19.1, "highest_NQR_line_MHz": 4.01}, "O1": {"Vzz_1e21_V_per_m2": 1.16, "asymmetry": 0.27, "isotope": "17O", "quadrupole_coupling_size_MHz": 0.721, "highest_NQR_line_MHz": 0.213}, "O2": {"Vzz_1e21_V_per_m2": -1.01, "asymmetry": 0.68, "isotope": "17O", "quadrupole_coupling_size_MHz": 0.624, "highest_NQR_line_MHz": 0.174}, "O3": {"Vzz_1e21_V_per_m2": 2.02, "asymmetry": 0.75, "isotope": "17O", "quadrupole_coupling_size_MHz": 1.25, "highest_NQR_line_MHz": 0.344}, "O4": {"Vzz_1e21_V_per_m2": -1.83, "asymmetry": 0.14, "isotope": "17O", "quadrupole_coupling_size_MHz": 1.13, "highest_NQR_line_MHz": 0.338}, "O5": {"Vzz_1e21_V_per_m2": -1.73, "asymmetry": 0.61, "isotope": "17O", "quadrupole_coupling_size_MHz": 1.07, "highest_NQR_line_MHz": 0.302}, "O6": {"Vzz_1e21_V_per_m2": 1.71, "asymmetry": 0.94, "isotope": "17O", "quadrupole_coupling_size_MHz": 1.06, "highest_NQR_line_MHz": 0.283}, "O7": {"Vzz_1e21_V_per_m2": -1.39, "asymmetry": 0.69, "isotope": "17O", "quadrupole_coupling_size_MHz": 0.862, "highest_NQR_line_MHz": 0.24}}}, "structure": {"cell": {"a": 12.428, "b": 7.298, "c": 11.396, "beta": 100.54}, "sites": [["Ca", "8f", 0.1281, 0.1255, 0.0081], ["Zr", "8f", 0.1239, 0.3786, 0.4756], ["Ti", "4e", 0, 0.0367, 0.25], ["Ti", "4e", 0, 0.622, 0.25], ["Ti", "8f", 0.2458, 0.3625, 0.2453], ["O", "8f", 0.0023, 0.3784, 0.5816], ["O", "8f", 0.0288, 0.1359, 0.3983], ["O", "8f", 0.1007, 0.1617, 0.7796], ["O", "8f", 0.1142, 0.4512, 0.2922], ["O", "8f", 0.1928, 0.1314, 0.2199], ["O", "8f", 0.2075, 0.4151, 0.0715], ["O", "8f", 0.209, 0.1706, 0.5823]], "relaxed_in": "r²SCAN", "starting_structure": "a calculated one from the Open Quantum Materials Database"}, "ground_state": {"method": "r²SCAN", "program": "dft", "energy_above_hull_meV_per_atom": 7, "magnetic_order": "none"}, "notes_on_the_results": {"notes": ["Where the asymmetry is near 1, Vzz's sign and axis say little.", "The remaining notes are on the crystal's structure and ground state.", "The crystal lies 7 meV per atom above another structure of this formula, one from the Materials Project in space group P-1."]}, "run_times": {"this_property": ["r²SCAN single point with electric field gradients (44 atoms, 75 k-points): 19 s on 16 vCPUs (AMD EPYC)."]}}